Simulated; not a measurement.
{"formula": "SrAlF6", "space_group": "R-3m", "property": "magnetic moments under pressure", "method": {"name": "r²SCAN, from cells of slightly less and more volume with the shape and atoms relaxed, at 0 K", "program": "dft", "known_error": "In our tests of r²SCAN on three strongly magnetic metals, the net moment's fall with pressure was within 12% of the measured one in two of them, but three times too small in YFe₂, and in 29 crystals whose d ln m/d ln V was 1 or more, another meta-GGA found no magnetic order in half, and typically differed by a factor of two in the rest."}, "notes": ["The remaining notes are on the crystal's structure and ground state.", "r²SCAN can give a metal moments that are too large, or that the real one lacks, and can choose the wrong order."], "caution": "The crystal's structure or ground state is in some doubt; see the notes after the results.", "structure": {"cell": {"a": 6.955, "c": 6.902}, "sites": [["Sr", "3a", 0, 0, 0], ["Al", "3b", 0, 0, 0.5], ["F", "18h", 0.1184, 0.8816, 0.6577]], "relaxed_in": "r²SCAN", "starting_structure": "a calculated one from the Alexandria database"}, "values": {"log_moment_slope_with_log_volume": 0.05, "hydrostatic_bulk_modulus_GPa": 72.8}, "ground_state": {"method": "r²SCAN", "program": "dft", "energy_above_hull_meV_per_atom": 94, "magnetic_order": "ferromagnetic", "kind_of_order_is_decided_in_this_method": false}, "notes_on_the_results": {"notes": ["With 2% less and more volume (steps of 0.02 in ln V), and the shape and atoms relaxed, in the same magnetic order, the pressure changes by +1.54 and −1.37 GPa, which is a bulk modulus of 72.8 GPa. Each 1% of volume changes a by 0.32% and c by 0.36%.", "The integral of the spin density's size, which is 0.14 μB per atom, changes by −0.11% when squeezed and by +0.11% when stretched, so d ln m/d ln V is 0.05. The net moment doesn't change.", "The remaining notes are on the crystal's structure and ground state.", "The magnetic order is undecided, since the lowest states are too close to rank with confidence.", "The crystal's carriers and moments are those of holes in its anions' p bands. A functional without exact exchange spreads such holes too far, and so can a hybrid on the same symmetric structure. A real crystal would probably trap them, on single anions or in bonds between two, and not be a magnetic metal."]}, "run_times": {"this_property": ["r²SCAN relaxation in a fixed cell, 5 runs (8 atoms, 1,008 k-points, spin-polarised): from 10 s (1 step) to 25 s (3 steps) on 16 vCPUs (Intel Xeon), summing to 73 s."]}}